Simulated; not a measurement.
{"property": "core-level binding energies and their shifts (XPS)", "surface": "Ru(0001), with a quarter layer of O in hcp hollows (2×2)", "species": "thiophene (thiophene), adsorbed whole. Its S is bonded to 1 Ru of the surface; 1 of its C is bonded to 1 O of the surface; 3 of its C are each bonded to 1 Ru of the surface. Within the slab 2 Ru–O bonds opened.", "structure_from": "r²SCAN+rVV10 in our DFT code relaxed it, after a search with a learned potential. It's the lowest structure found in which the adsorbate stays whole, and its reactions, which may lead lower, weren't searched for. In that functional it lies at -1.74 eV from the clean slab and the free adsorbate.", "series": ["Core levels after adsorption of aromatic rings on Ru(0001), with a quarter layer of O in hcp hollows (2×2), changing the ring", "Core levels after adsorption of thiophene on metals with adsorbed O, changing the metal, with its usual cover of O", "Core levels after adsorption of thiophene on the metals, nitrides and oxides that meet in selective deposition, changing the surface", "Core levels after adsorption of thiophene on Ru(0001), changing how the surface is ended"], "slab": "The slab was cut from the bulk crystal, with 4 atomic layers. The lowest 2 are held at the bulk's places. Here its cell has 64 Ru, 4 O, 4 C, S and 4 H in all, on 1.01 nm², which makes 0.99 of the added species per nm².", "definition": "A binding energy is the energy that takes one electron out of that atom's core shell, with the other electrons relaxed and the nuclei held, as in the main line of an X-ray photoelectron spectrum (XPS). It counts from the Fermi level. For a shift from a gas, the clean face's work function is added. A shift is this line less the other, so that a positive one is a higher binding energy. Its initial-state part is the change in the depth of the shell's Kohn–Sham level without a hole, and its final-state part is the rest, which is negative where the hole is better screened. Satellites, multiplets and vibrations are left out.", "method": "Plane-wave PAW DFT in VASP 6.6.1, in r²SCAN, RPBE and PBEsol, all on that one structure, with a cutoff of 450 eV, real-space projectors, Gaussian smearing of 0.15 eV, a shifted 3×3 mesh, and the Coulomb kernel cut off across the vacuum. The PAW files are Ru, O, C, S_GW and H. Each energy is the difference of two self-consistent total energies, with and without the hole (ΔSCF). The hole is spherical and has no spin, and the rest of the core is frozen. The runs have no spin. The electron goes to the Fermi level. Our own classical correction, for a charge and its mirror image with the calculated dipole, takes out the repulsion of the hole's periodic images. Charges are Bader's, from critic2, and count the hole's own. They're only a rough guide to a shift, since a hole makes its atom's basin swell, and the border between two atoms of one element moves easily. So a species' gain of Bader electrons overstates what the hole draws from the slab, most of all where its atom is bonded to the surface. A bond here is a distance within about 0.4 Å of the sum of two covalent radii.", "scale": "The calculation gives only differences, so each functional is made to match one measured line of each element, which no shift depends on: S 2p3/2 at 170.2 eV in H2S gas (as given by Jolly, 1980); C 1s at 290.84 eV in CH4 gas (as given by Wang and Chong, 2025); Ru 3d5/2 at 280 eV from the Fermi level in ruthenium (as given by the X-Ray Data Booklet); O 1s at 539.9 eV in H2O gas (as given by Ozaki et al., 2016).", "known_errors": "Our lab check was on faces of metals, clean and with atoms or small molecules. r²SCAN missed 19 measured shifts of the substrate's own top atoms by 0.07 eV on average, or 20% of their mean size (RPBE by 0.06 eV and PBEsol by 0.06 eV), and by 0.1 at most, and had the right sign in 15 of the 15 of 0.2 eV or more. It missed 34 binding energies by 0.20 eV on average, or 0.05% (RPBE by 0.26 eV and PBEsol by 0.27 eV), and by 0.7 at most. In a change of those from one species or surface to another it missed by 0.29 eV, or 23% of the changes' mean size. That met our own marks. It had no case like this one, with such a species on this sort of substrate, so these values' errors may be larger. On the molecules by which we chose the PAW files, r²SCAN's shifts differed on average from those of all-electron PySCF, whose whole core relaxes, by 0.29 eV for S (6%; 6 molecules; 0.05 eV in the final-state part alone), 0.05 eV for C (1%; 10 molecules; 0.03 eV in the final-state part alone), 0.34 eV for Ru (5%; 3 molecules; 0.07 eV in the final-state part alone) and 0.03 eV for O (2%; 8 molecules; 0.05 eV in the final-state part alone). In tests on Al, Cu or Ru, a line moved by 0.02 eV on average and 0.07 at most with the holes twice as far apart, at the same coverage (6 holes, in PBEsol); by 0.01 eV on average and 0.02 at most with a finer k-mesh (6 holes, in PBEsol); by 0.04 eV on average and 0.14 at most with a cutoff of 600 eV and exact projectors (6 holes, in r²SCAN). At the top of a tall species the holes' distance moved one by 0.11 eV. No thicker slab of a metal was tested. No shift of a surface species from a free molecule was checked against measurements, and such a one also has the error of the face's vacuum level. The lines are for this coverage, and include the field of the species in the other cells. In three PBEsol tests outside metals, a quarter of the coverage moved a line by 0.14 to 0.37 eV, or 14 to 27% of the species' change to the vacuum level. A line also depends on its structure: bonds 0.02 Å shorter moved one molecule's Hf 4f by 0.22 eV.", "doubts_on_the_structure": ["It counts as whole, but has 1 S–C bond stretched by over 18%, and so has gone part of the way to a reaction."], "substrate": {"about": "Its own lines are of a hole in a supercell of 96 atoms of the bulk crystal, at the slab's calculated lattice. The scales' crystals have lattices of their own, so even a pure metal's line can differ a little from the one that sets its scale.", "binding_energy_eV": {"Ru 3d5/2": {"r²SCAN": 279.99, "RPBE": 280.0, "PBEsol": 279.99}}, "clean_face's_work_function_eV": {"r²SCAN": 5.21, "RPBE": 5.02, "PBEsol": 5.3}, "work_function_with_the_species_in_r²SCAN_eV": 4.51}, "lines": [{"line": "S 2p3/2", "atom": "S1", "which_is": "S in thiophene, bonded to 2 C, and to Ru of the surface", "atoms_like_it_with_itself": 1, "bond_lengths_ang": {"C": [1.8, 2.04], "surface Ru": [2.34]}, "height_over_the_clean_face's_outermost_heavy_atom_ang": 1.1, "binding_energy_eV": {"r²SCAN": 162.41, "RPBE": 162.47, "PBEsol": 162.51}, "shifts": [{"from": "free thiophene's S bonded to 2 C", "eV": {"r²SCAN": -2.22, "RPBE": -2.29, "PBEsol": -2.08}, "initial-state_part_in_r²SCAN_eV": 1.0, "final-state_part_in_r²SCAN_eV": -3.22}], "in_r²SCAN": {"bader_charge_without_and_with_the_hole_e": [-0.06, -0.15], "species'_gain_of_bader_electrons_with_the_hole": 0.81, "correction_for_the_hole's_images_already_included_eV": -0.01}}, {"line": "C 1s", "atom": "C2", "which_is": "C in thiophene, bonded to H, C and S, and to Ru of the surface", "atoms_like_it_with_itself": 1, "bond_lengths_ang": {"H": [1.09], "C": [1.46], "S": [1.8], "surface Ru": [2.16]}, "height_over_the_clean_face's_outermost_heavy_atom_ang": 0.9, "binding_energy_eV": {"r²SCAN": 284.04, "RPBE": 284.09, "PBEsol": 284.2}, "shifts": [{"from": "free thiophene's C bonded to H, C and S", "eV": {"r²SCAN": -1.47, "RPBE": -1.52, "PBEsol": -1.32}, "initial-state_part_in_r²SCAN_eV": 1.41, "final-state_part_in_r²SCAN_eV": -2.88}], "in_r²SCAN": {"bader_charge_without_and_with_the_hole_e": [-0.26, -1.13], "species'_gain_of_bader_electrons_with_the_hole": 0.84, "correction_for_the_hole's_images_already_included_eV": -0.01}}, {"line": "C 1s", "atom": "C3", "which_is": "C in thiophene, bonded to H and 2 C, and to Ru of the surface", "atoms_like_it_with_itself": 1, "bond_lengths_ang": {"H": [1.09], "C": [1.42, 1.51], "surface Ru": [2.17]}, "height_over_the_clean_face's_outermost_heavy_atom_ang": 1.0, "binding_energy_eV": {"r²SCAN": 283.83, "RPBE": 283.87, "PBEsol": 283.97}, "shifts": [{"from": "free thiophene's C bonded to H and 2 C", "eV": {"r²SCAN": -1.4, "RPBE": -1.45, "PBEsol": -1.24}, "initial-state_part_in_r²SCAN_eV": 1.56, "final-state_part_in_r²SCAN_eV": -2.96}], "in_r²SCAN": {"bader_charge_without_and_with_the_hole_e": [-0.12, -1.16], "species'_gain_of_bader_electrons_with_the_hole": 0.82, "correction_for_the_hole's_images_already_included_eV": -0.01}}, {"line": "C 1s", "atom": "C4", "which_is": "C in thiophene, bonded to H and 2 C, and to Ru of the surface", "atoms_like_it_with_itself": 1, "bond_lengths_ang": {"H": [1.09], "C": [1.42, 1.46], "surface Ru": [2.36]}, "height_over_the_clean_face's_outermost_heavy_atom_ang": 0.9, "binding_energy_eV": {"r²SCAN": 284.43, "RPBE": 284.43, "PBEsol": 284.54}, "shifts": [{"from": "free thiophene's C bonded to H and 2 C", "eV": {"r²SCAN": -0.8, "RPBE": -0.89, "PBEsol": -0.67}, "initial-state_part_in_r²SCAN_eV": 2.29, "final-state_part_in_r²SCAN_eV": -3.09}], "in_r²SCAN": {"bader_charge_without_and_with_the_hole_e": [-0.15, -1.2], "species'_gain_of_bader_electrons_with_the_hole": 0.85, "correction_for_the_hole's_images_already_included_eV": 0.0}}, {"line": "C 1s", "atom": "C5", "which_is": "C in thiophene, bonded to H, C and S, and to O of the surface", "atoms_like_it_with_itself": 1, "bond_lengths_ang": {"H": [1.1], "C": [1.51], "S": [2.04], "surface O": [1.32]}, "height_over_the_clean_face's_outermost_heavy_atom_ang": 1.5, "binding_energy_eV": {"r²SCAN": 285.7, "RPBE": 285.63, "PBEsol": 285.7}, "shifts": [{"from": "free thiophene's C bonded to H, C and S", "eV": {"r²SCAN": 0.19, "RPBE": 0.02, "PBEsol": 0.18}, "initial-state_part_in_r²SCAN_eV": 2.76, "final-state_part_in_r²SCAN_eV": -2.57}], "in_r²SCAN": {"bader_charge_without_and_with_the_hole_e": [0.71, -0.36], "species'_gain_of_bader_electrons_with_the_hole": 1.28, "correction_for_the_hole's_images_already_included_eV": -0.02}}, {"line": "Ru 3d5/2", "atom": "Ru6", "which_is": "surface Ru bonded to 9 Ru, and to 2 C of the species", "atoms_like_it_with_itself": 1, "bond_lengths_ang": {"Ru": "2.58 to 2.82", "species C": [2.17, 2.36]}, "height_over_the_clean_face's_outermost_heavy_atom_ang": -1.1, "binding_energy_eV": {"r²SCAN": 279.89, "RPBE": 279.9, "PBEsol": 279.89}, "shifts": [{"from": "the substrate's own line", "eV": {"r²SCAN": -0.11, "RPBE": -0.1, "PBEsol": -0.1}, "initial-state_part_in_r²SCAN_eV": -0.15, "final-state_part_in_r²SCAN_eV": 0.04}], "in_r²SCAN": {"bader_charge_without_and_with_the_hole_e": [0.1, -0.21], "correction_for_the_hole's_images_already_included_eV": 0.0}}, {"line": "O 1s", "atom": "O7", "which_is": "surface O bonded to Ru, and to C of the species", "atoms_like_it_with_itself": 1, "bond_lengths_ang": {"Ru": [2.05], "species C": [1.32]}, "height_over_the_clean_face's_outermost_heavy_atom_ang": 0.9, "binding_energy_eV": {"r²SCAN": 530.25, "RPBE": 530.29, "PBEsol": 530.43}, "in_r²SCAN": {"bader_charge_without_and_with_the_hole_e": [-1.12, -0.72], "correction_for_the_hole's_images_already_included_eV": -0.01}}, {"line": "Ru 3d5/2", "atom": "Ru8", "which_is": "surface Ru bonded to 9 Ru, and to C of the species", "atoms_like_it_with_itself": 1, "bond_lengths_ang": {"Ru": "2.59 to 2.77", "species C": [2.16]}, "height_over_the_clean_face's_outermost_heavy_atom_ang": -1.2, "binding_energy_eV": {"r²SCAN": 279.57, "RPBE": 279.61, "PBEsol": 279.62}, "shifts": [{"from": "the substrate's own line", "eV": {"r²SCAN": -0.42, "RPBE": -0.38, "PBEsol": -0.37}, "initial-state_part_in_r²SCAN_eV": -0.39, "final-state_part_in_r²SCAN_eV": -0.03}], "in_r²SCAN": {"bader_charge_without_and_with_the_hole_e": [0.12, -0.2], "correction_for_the_hole's_images_already_included_eV": 0.0}}, {"line": "Ru 3d5/2", "atom": "Ru9", "which_is": "surface Ru bonded to 9 Ru, and to S of the species", "atoms_like_it_with_itself": 1, "bond_lengths_ang": {"Ru": "2.56 to 2.82", "species S": [2.34]}, "height_over_the_clean_face's_outermost_heavy_atom_ang": -1.2, "binding_energy_eV": {"r²SCAN": 279.86, "RPBE": 279.87, "PBEsol": 279.87}, "shifts": [{"from": "the substrate's own line", "eV": {"r²SCAN": -0.14, "RPBE": -0.13, "PBEsol": -0.13}, "initial-state_part_in_r²SCAN_eV": -0.19, "final-state_part_in_r²SCAN_eV": 0.05}], "in_r²SCAN": {"bader_charge_without_and_with_the_hole_e": [0.08, -0.24], "correction_for_the_hole's_images_already_included_eV": 0.0}}], "agreement_of_the_functionals": {"shifts_whose_sign_they_agree_on": 6, "shifts_whose_sign_they_disagree_on": 0, "other_shifts_within_0.1_eV_of_zero_in_one_or_more": 2, "their_mean_span": "0.14 eV, or 16% of the shifts' mean size"}, "clean_face's_top_atoms'_binding_energies_in_r²SCAN_eV": ["O bonded to 3 Ru, 0.0 Å deep: 530.12", "Ru bonded to O and 9 Ru, 1.1 Å deep: 280.10", "Ru bonded to 9 Ru, 1.2 Å deep: 279.49", "Ru bonded to 12 Ru, 3.2 Å deep: 280.20"], "structure": {"about": "In Å, with z along the outward normal. The atoms with lines are numbered, and the rest of the species and the slab's nearest atoms follow.", "cell_ang": [[10.788, 0.0, 0.0], [-5.394, 9.343, 0.0], [0.0, 0.0, 21.0]], "atoms": ["S1 0.00 0.00 0.00", "C2 -1.20 -1.33 -0.17", "C3 -2.63 0.69 -0.07", "C4 -2.53 -0.72 -0.16", "C5 -1.40 1.44 0.39", "Ru6 -2.68 0.42 -2.22", "O7 -1.09 2.57 -0.20", "Ru8 -1.26 -1.85 -2.26", "Ru9 0.14 0.39 -2.30", "H -3.38 -1.35 0.10", "H -3.56 1.10 0.31", "H -1.34 1.53 1.49", "H -1.02 -2.20 0.46", "Ru -1.26 2.76 -2.23", "Ru -4.00 -1.86 -2.23", "O -3.97 -3.52 -1.08", "Ru 1.46 1.19 -4.35", "Ru 0.10 -1.16 -4.36", "Ru -3.97 1.18 -4.33", "Ru -5.27 0.37 -2.25", "Ru 2.73 0.37 -2.25", "Ru -2.64 -1.15 -4.36", "Ru -1.27 1.19 -4.33", "Ru 1.45 -1.86 -2.24", "Ru -1.27 -3.49 -4.30", "Ru -3.95 2.74 -2.31", "Ru 1.41 2.74 -2.31", "Ru 0.00 -4.30 -2.21", "Ru -2.53 -4.31 -2.21", "O 1.44 -3.49 -1.09", "Ru 0.00 5.05 -2.24", "O -6.66 1.19 -1.08", "Ru -2.53 5.04 -2.23"]}, "run_times": ["the ground state of a slab in VASP, in PBEsol and then RPBE and then r²SCAN (77 atoms): 1,415 s on 16 vCPUs (Intel Xeon).", "a core hole of a slab in VASP, in PBEsol and then RPBE and then r²SCAN, 9 runs (77 atoms): 1,114 to 1,886 s each on 16 vCPUs (AMD EPYC, Intel Xeon)."]}